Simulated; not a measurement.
{"material": "monolayer PdSe₂ on TiN(110)", "family": "contacts to monolayer semiconductors", "design": {"channel": "PdSe2", "contact": "TiN", "face": "(110)"}, "system": "monolayer PdSe₂ on TiN(110)", "channel": "PdSe₂", "contact": "TiN", "contact_structure": "rock salt", "contact_face": "(110)", "method": "One unstrained sheet on a slab of the contact, relaxed in r²SCAN+rVV10 by our DFT code, with 0.1 eV of Gaussian smearing, from a structure that the learned potential PET-MAD had chosen and relaxed. The free sheet's HSE06 band edges, with spin–orbit shifts from r²SCAN in VASP, are placed by the electrostatic potential at the sheet's innermost atoms. The values are the cells' weighted mean.", "check_against_measurements": {"summary": "Against published spectra of 18 monolayers on clean conductors (such as those of Bruix et al.), hole barriers were 0.20 eV off (root mean square, and 0.64 at worst), and the change from one channel to another 0.13 eV off, while three monolayer transistors' electron barriers (Xing et al. and Liu et al.) were 0.16 to 0.63 eV under the calculated ones. The change from one contact to another is much less sure: in those spectra it was 0.23 eV off, no better than predicting no change (0.20), and in devices, mostly of thicker flakes that were calculated as one sheet, it was 0.34 eV off against 0.42, a gain that rests on one laboratory's series, with only 5 of 14 large calculated changes measured at half their size or more. One more measured contact gave no result, as its relaxation didn't settle. A later comparison, with one spectrum each of MoSSe, WSSe, PtTe₂, phosphorene, arsenene and PbI₂ (such as that of Sakano et al.), was worse: their hole barriers were 0.38 eV off (0.73 for phosphorene), and a change of channel 0.41 eV, against 0.73 for predicting none. Beyond those, only the dichalcogenides of Mo and W, PtSe₂, InSe and GaSe were compared. The other properties, the metallic compounds and most of the other contacts weren't.", "properties": {"electron barrier": {"bar": "missed, with an error of 0.23 eV in a change of contact in spectra, against 0.20 for predicting no change, though it met the bar in devices and, over all the spectra, for a change of channel", "least_change_taken_as_resolved": "0.45 eV"}, "hole barrier": {"bar": "missed, with an error of 0.23 eV in a change of contact in spectra, against 0.20 for predicting no change, though it met the bar in devices and, over all the spectra, for a change of channel", "least_change_taken_as_resolved": "0.45 eV"}}, "failed": {"a barrier's change between two contacts, against spectra": "an error in a change of 0.23 eV, against a bar of 0.40 and 0.20 for predicting no change, though it beat that against devices"}}, "limits": "This is an ideal, clean and static contact to an undoped sheet, unlike a metal that is evaporated straight onto one. The free sheet's edges are moved rigidly, which leaves out the contact's screening of the gap and the mixing of their states. Barriers read from transistors can be far lower. Only pure Fe, Co and Ni have spin, and no charge density wave is looked for, though a contact's free top layer can relax into one. The sheet can shift one thin slab's work function by up to about 0.3 eV.", "caution": "Some of these results are doubtful; see the notes after them.", "definitions": "The electron barrier is the sheet's conduction edge less the Fermi level, and the hole barrier the Fermi level less its valence edge. The spacing is between the two facing planes of atoms. The work of separation parts the two without letting either relax.", "free_sheet": {"structure": "pentagonal", "lattice_A": [5.642, 5.847], "ionisation_energy_eV": 5.971, "electron_affinity_eV": 3.726}, "values": {"electron_barrier_eV": 0.719, "hole_barrier_eV": 1.526, "work_function_of_slab_underside_eV": 3.059, "vacuum_level_change_on_adding_sheet_eV": 1.67, "rigid_work_of_separation_J_per_m2": 2.009, "spacing_between_outer_planes_A": 2.223}, "cells": [{"contact_thickness": "6 planes", "contact_strains": [0.0015, -0.0215], "area_A2": 98.95, "weight": 0.5, "values": {"electron_barrier_eV": 0.713, "hole_barrier_eV": 1.532, "work_function_of_slab_underside_eV": 3.006, "vacuum_level_change_on_adding_sheet_eV": 1.71, "rigid_work_of_separation_J_per_m2": 1.996, "spacing_between_outer_planes_A": 2.226}, "largest_force_eV_per_A": 0.016, "structure_from_learned_potential": {"cell_A": [[0.0, 5.847, 0.0], [-16.925, 0.0, 0.0], [0.0, 0.0, 25.555]], "symbols": ["Se", "Se", "Pd", "Pd", "Se", "Se", "Se", "Se", "Pd", "Pd", "Se", "Se", "Se", "Se", "Pd", "Pd", "Se", "Se", "Ti", "Ti", "Ti", "Ti", "Ti", "Ti", "Ti", "Ti", "N", "N", "N", "N", "N", "N", "N", "N", "Ti", "Ti", "Ti", "Ti", "Ti", "Ti", "Ti", "Ti", "N", "N", "N", "N", "N", "N", "N", "N", "Ti", "Ti", "Ti", "Ti", "Ti", "Ti", "Ti", "Ti", "N", "N", "N", "N", "N", "N", "N", "N", "Ti", "Ti", "Ti", "Ti", "Ti", "Ti", "Ti", "Ti", "N", "N", "N", "N", "N", "N", "N", "N", "Ti", "Ti", "Ti", "Ti", "Ti", "Ti", "Ti", "Ti", "N", "N", "N", "N", "N", "N", "N", "N", "Ti", "Ti", "Ti", "Ti", "Ti", "Ti", "Ti", "Ti", "N", "N", "N", "N", "N", "N", "N", "N"], "positions_A": [[-16.461, 3.186, 18.136], [-14.942, 6.17, 17.912], [-14.278, 3.93, 17.394], [-11.116, 6.735, 17.423], [-13.254, 7.606, 16.874], [-12.12, 4.572, 16.59], [-10.094, 2.895, 18.461], [-8.987, 5.864, 18.059], [-8.316, 3.79, 17.01], [-5.509, 6.838, 17.556], [-7.714, 7.336, 16.586], [-5.837, 4.589, 16.617], [-5.122, 3.264, 18.527], [-3.352, 6.217, 18.555], [-2.965, 3.963, 17.564], [-0.146, 6.944, 16.952], [-2.643, 7.568, 16.643], [-0.773, 4.578, 16.592], [-12.655, 2.977, 14.532], [-8.478, 2.901, 14.406], [-4.269, 2.916, 14.474], [-0.007, 2.948, 14.475], [-12.796, 0.038, 14.525], [-8.461, 0.012, 14.482], [-4.195, -0.014, 14.462], [0.014, -0.012, 14.381], [-2.133, -0.022, 14.393], [-14.824, 0.012, 14.418], [-10.477, 0.016, 14.401], [-6.329, -0.025, 14.389], [-2.112, 2.908, 14.403], [-14.879, 2.947, 14.411], [-10.539, 2.923, 14.408], [-6.321, 2.893, 14.388], [-14.803, 4.388, 13.076], [-10.575, 4.403, 13.092], [-6.339, 4.37, 13.057], [-2.124, 4.37, 13.064], [-14.806, 1.494, 13.084], [-10.592, 1.46, 13.089], [-6.33, 1.441, 13.063], [-2.119, 1.454, 13.061], [-4.226, 1.454, 13.051], [-0.002, 1.472, 13.034], [-12.694, 1.491, 13.072], [-8.459, 1.449, 13.038], [-4.231, 4.376, 13.05], [-0.002, 4.376, 13.03], [-12.694, 4.41, 13.083], [-8.457, 4.382, 13.036], [0.0, 0.0, 11.518], [-12.694, 0.0, 11.518], [-8.462, 0.0, 11.518], [-4.231, 0.0, 11.518], [0.0, 2.923, 11.518], [-12.694, 2.923, 11.518], [-8.462, 2.923, 11.518], [-4.231, 2.923, 11.518], [-6.347, 2.923, 11.486], [-2.116, 2.923, 11.486], [-14.809, 2.923, 11.486], [-10.578, 2.923, 11.486], [-6.347, 0.0, 11.486], [-2.116, 0.0, 11.486], [-14.809, 0.0, 11.486], [-10.578, 0.0, 11.486], [-2.116, 1.462, 9.961], [-14.809, 1.462, 9.961], [-10.578, 1.462, 9.961], [-6.347, 1.462, 9.961], [-2.116, 4.385, 9.961], [-14.809, 4.385, 9.961], [-10.578, 4.385, 9.961], [-6.347, 4.385, 9.961], [-8.462, 4.385, 10.001], [-4.231, 4.385, 10.001], [0.0, 4.385, 10.001], [-12.694, 4.385, 10.001], [-8.462, 1.462, 10.001], [-4.231, 1.462, 10.001], [0.0, 1.462, 10.001], [-12.694, 1.462, 10.001], [-4.231, 2.923, 8.41], [0.0, 2.923, 8.41], [-12.694, 2.923, 8.41], [-8.462, 2.923, 8.41], [-4.231, 5.847, 8.41], [0.0, 5.847, 8.41], [-12.694, 5.847, 8.41], [-8.462, 5.847, 8.41], [-10.578, 0.0, 8.462], [-6.347, 0.0, 8.462], [-2.116, 0.0, 8.462], [-14.809, 0.0, 8.462], [-10.578, 2.923, 8.462], [-6.347, 2.923, 8.462], [-2.116, 2.923, 8.462], [-14.809, 2.923, 8.462], [-6.347, 4.385, 7.148], [-2.116, 4.385, 7.148], [-14.809, 4.385, 7.148], [-10.578, 4.385, 7.148], [-6.347, 1.462, 7.148], [-2.116, 1.462, 7.148], [-14.809, 1.462, 7.148], [-10.578, 1.462, 7.148], [-12.694, 1.462, 7.0], [-8.462, 1.462, 7.0], [-4.231, 1.462, 7.0], [-16.925, 1.462, 7.0], [-12.694, 4.385, 7.0], [-8.462, 4.385, 7.0], [-4.231, 4.385, 7.0], [-16.925, 4.385, 7.0]]}, "structure_after_dft": {"cell_A": [[0.0, 5.847, 0.0], [-16.925, 0.0, 0.0], [0.0, 0.0, 25.555]], "symbols": ["Se", "Se", "Pd", "Pd", "Se", "Se", "Se", "Se", "Pd", "Pd", "Se", "Se", "Se", "Se", "Pd", "Pd", "Se", "Se", "Ti", "Ti", "Ti", "Ti", "Ti", "Ti", "Ti", "Ti", "N", "N", "N", "N", "N", "N", "N", "N", "Ti", "Ti", "Ti", "Ti", "Ti", "Ti", "Ti", "Ti", "N", "N", "N", "N", "N", "N", "N", "N", "Ti", "Ti", "Ti", "Ti", "Ti", "Ti", "Ti", "Ti", "N", "N", "N", "N", "N", "N", "N", "N", "Ti", "Ti", "Ti", "Ti", "Ti", "Ti", "Ti", "Ti", "N", "N", "N", "N", "N", "N", "N", "N", "Ti", "Ti", "Ti", "Ti", "Ti", "Ti", "Ti", "Ti", "N", "N", "N", "N", "N", "N", "N", "N", "Ti", "Ti", "Ti", "Ti", "Ti", "Ti", "Ti", "Ti", "N", "N", "N", "N", "N", "N", "N", "N"], "positions_A": [[-16.524, 3.23, 18.086], [-14.991, 6.211, 17.785], [-14.33, 3.969, 17.331], [-11.146, 6.766, 17.529], [-13.23, 7.672, 16.812], [-12.131, 4.623, 16.597], [-10.174, 2.924, 18.56], [-9.03, 5.914, 18.179], [-8.407, 3.831, 17.104], [-5.633, 6.861, 17.586], [-7.812, 7.349, 16.598], [-6.013, 4.614, 16.707], [-5.224, 3.258, 18.534], [-3.445, 6.212, 18.452], [-3.093, 3.972, 17.462], [-0.233, 6.966, 16.968], [-2.716, 7.579, 16.581], [-0.872, 4.589, 16.581], [-12.67, 2.981, 14.481], [-8.469, 2.922, 14.408], [-4.274, 2.928, 14.438], [-0.026, 2.912, 14.465], [-12.758, 0.014, 14.462], [-8.438, -0.012, 14.465], [-4.198, -0.015, 14.442], [0.012, 0.019, 14.4], [-2.126, -0.024, 14.386], [-14.817, 0.008, 14.405], [-10.519, 0.017, 14.396], [-6.343, -0.016, 14.382], [-2.108, 2.907, 14.378], [-14.858, 2.945, 14.399], [-10.559, 2.925, 14.401], [-6.328, 2.898, 14.402], [-14.812, 4.384, 13.086], [-10.566, 4.401, 13.093], [-6.35, 4.369, 13.058], [-2.127, 4.37, 13.055], [-14.813, 1.484, 13.089], [-10.596, 1.459, 13.106], [-6.326, 1.445, 13.061], [-2.119, 1.448, 13.05], [-4.223, 1.456, 13.05], [-0.002, 1.468, 13.019], [-12.696, 1.49, 13.055], [-8.461, 1.459, 13.039], [-4.235, 4.382, 13.034], [-0.005, 4.382, 13.044], [-12.696, 4.41, 13.045], [-8.459, 4.376, 13.025], [0.0, 0.0, 11.536], [-12.694, 0.0, 11.536], [-8.462, 0.0, 11.536], [-4.231, 0.0, 11.536], [0.0, 2.923, 11.536], [-12.694, 2.923, 11.536], [-8.462, 2.923, 11.536], [-4.231, 2.923, 11.536], [-6.347, 2.923, 11.489], [-2.116, 2.923, 11.489], [-14.809, 2.923, 11.489], [-10.578, 2.923, 11.489], [-6.347, 0.0, 11.489], [-2.116, 0.0, 11.489], [-14.809, 0.0, 11.489], [-10.578, 0.0, 11.489], [-2.116, 1.462, 9.979], [-14.809, 1.462, 9.979], [-10.578, 1.462, 9.979], [-6.347, 1.462, 9.979], [-2.116, 4.385, 9.979], [-14.809, 4.385, 9.979], [-10.578, 4.385, 9.979], [-6.347, 4.385, 9.979], [-8.462, 4.385, 10.003], [-4.231, 4.385, 10.003], [0.0, 4.385, 10.003], [-12.694, 4.385, 10.003], [-8.462, 1.462, 10.003], [-4.231, 1.462, 10.003], [0.0, 1.462, 10.003], [-12.694, 1.462, 10.003], [-4.231, 2.923, 8.406], [0.0, 2.923, 8.406], [-12.694, 2.923, 8.406], [-8.462, 2.923, 8.406], [-4.231, 5.847, 8.406], [0.0, 5.847, 8.406], [-12.694, 5.847, 8.406], [-8.462, 5.847, 8.406], [-10.578, 0.0, 8.48], [-6.347, 0.0, 8.48], [-2.116, 0.0, 8.48], [-14.809, 0.0, 8.48], [-10.578, 2.923, 8.48], [-6.347, 2.923, 8.48], [-2.116, 2.923, 8.48], [-14.809, 2.923, 8.48], [-6.347, 4.385, 7.148], [-2.116, 4.385, 7.148], [-14.809, 4.385, 7.148], [-10.578, 4.385, 7.148], [-6.347, 1.462, 7.148], [-2.116, 1.462, 7.148], [-14.809, 1.462, 7.148], [-10.578, 1.462, 7.148], [-12.694, 1.462, 7.021], [-8.462, 1.462, 7.021], [-4.231, 1.462, 7.021], [-16.925, 1.462, 7.021], [-12.694, 4.385, 7.021], [-8.462, 4.385, 7.021], [-4.231, 4.385, 7.021], [-16.925, 4.385, 7.021]]}}, {"contact_thickness": "7 planes", "contact_strains": [0.0015, -0.0215], "area_A2": 98.95, "weight": 0.5, "values": {"electron_barrier_eV": 0.724, "hole_barrier_eV": 1.521, "work_function_of_slab_underside_eV": 3.112, "vacuum_level_change_on_adding_sheet_eV": 1.629, "rigid_work_of_separation_J_per_m2": 2.022, "spacing_between_outer_planes_A": 2.22}, "largest_force_eV_per_A": 0.033, "structure_from_learned_potential": {"cell_A": [[0.0, 5.847, 0.0], [-16.925, 0.0, 0.0], [0.0, 0.0, 27.07]], "symbols": ["Se", "Se", "Pd", "Pd", "Se", "Se", "Se", "Se", "Pd", "Pd", "Se", "Se", "Se", "Se", "Pd", "Pd", "Se", "Se", "Ti", "Ti", "Ti", "Ti", "Ti", "Ti", "Ti", "Ti", "N", "N", "N", "N", "N", "N", "N", "N", "Ti", "Ti", "Ti", "Ti", "Ti", "Ti", "Ti", "Ti", "N", "N", "N", "N", "N", "N", "N", "N", "Ti", "Ti", "Ti", "Ti", "Ti", "Ti", "Ti", "Ti", "N", "N", "N", "N", "N", "N", "N", "N", "Ti", "Ti", "Ti", "Ti", "Ti", "Ti", "Ti", "Ti", "N", "N", "N", "N", "N", "N", "N", "N", "Ti", "Ti", "Ti", "Ti", "Ti", "Ti", "Ti", "Ti", "N", "N", "N", "N", "N", "N", "N", "N", "Ti", "Ti", "Ti", "Ti", "Ti", "Ti", "Ti", "Ti", "N", "N", "N", "N", "N", "N", "N", "N", "Ti", "Ti", "Ti", "Ti", "Ti", "Ti", "Ti", "Ti", "N", "N", "N", "N", "N", "N", "N", "N"], "positions_A": [[-16.46, 3.189, 19.656], [-14.941, 6.173, 19.432], [-14.275, 3.934, 18.916], [-11.114, 6.739, 18.945], [-13.252, 7.609, 18.395], [-12.119, 4.577, 18.11], [-10.091, 2.9, 19.981], [-8.985, 5.867, 19.577], [-8.315, 3.794, 18.525], [-5.507, 6.845, 19.071], [-7.714, 7.34, 18.102], [-5.835, 4.596, 18.128], [-5.122, 3.271, 20.043], [-3.35, 6.223, 20.07], [-2.964, 3.968, 19.081], [-0.145, 6.948, 18.468], [-2.642, 7.575, 18.156], [-0.77, 4.581, 18.112], [-12.65, 2.978, 16.055], [-8.481, 2.902, 15.925], [-4.273, 2.916, 15.997], [-0.004, 2.948, 15.997], [-12.8, 0.04, 16.047], [-8.464, 0.012, 16.004], [-4.19, -0.014, 15.983], [0.015, -0.011, 15.9], [-2.133, -0.021, 15.911], [-14.823, 0.013, 15.937], [-10.476, 0.017, 15.918], [-6.329, -0.025, 15.906], [-2.11, 2.908, 15.922], [-14.88, 2.948, 15.929], [-10.54, 2.924, 15.927], [-6.32, 2.893, 15.906], [-14.803, 4.388, 14.587], [-10.575, 4.404, 14.606], [-6.34, 4.371, 14.571], [-2.124, 4.37, 14.577], [-14.806, 1.495, 14.598], [-10.593, 1.46, 14.601], [-6.33, 1.441, 14.577], [-2.118, 1.456, 14.574], [-4.226, 1.454, 14.574], [-0.001, 1.472, 14.554], [-12.694, 1.492, 14.594], [-8.459, 1.448, 14.559], [-4.23, 4.375, 14.572], [-0.002, 4.376, 14.551], [-12.694, 4.41, 14.605], [-8.458, 4.383, 14.557], [0.0, 0.0, 13.037], [-12.694, 0.0, 13.037], [-8.462, 0.0, 13.037], [-4.231, 0.0, 13.037], [0.0, 2.923, 13.037], [-12.694, 2.923, 13.037], [-8.462, 2.923, 13.037], [-4.231, 2.923, 13.037], [-6.347, 2.923, 13.003], [-2.116, 2.923, 13.003], [-14.809, 2.923, 13.003], [-10.578, 2.923, 13.003], [-6.347, 0.0, 13.003], [-2.116, 0.0, 13.003], [-14.809, 0.0, 13.003], [-10.578, 0.0, 13.003], [-2.116, 1.462, 11.5], [-14.809, 1.462, 11.5], [-10.578, 1.462, 11.5], [-6.347, 1.462, 11.5], [-2.116, 4.385, 11.5], [-14.809, 4.385, 11.5], [-10.578, 4.385, 11.5], [-6.347, 4.385, 11.5], [-8.462, 4.385, 11.504], [-4.231, 4.385, 11.504], [0.0, 4.385, 11.504], [-12.694, 4.385, 11.504], [-8.462, 1.462, 11.504], [-4.231, 1.462, 11.504], [0.0, 1.462, 11.504], [-12.694, 1.462, 11.504], [-4.231, 2.923, 9.967], [0.0, 2.923, 9.967], [-12.694, 2.923, 9.967], [-8.462, 2.923, 9.967], [-4.231, 5.847, 9.967], [0.0, 5.847, 9.967], [-12.694, 5.847, 9.967], [-8.462, 5.847, 9.967], [-10.578, 0.0, 10.0], [-6.347, 0.0, 10.0], [-2.116, 0.0, 10.0], [-14.809, 0.0, 10.0], [-10.578, 2.923, 10.0], [-6.347, 2.923, 10.0], [-2.116, 2.923, 10.0], [-14.809, 2.923, 10.0], [-6.347, 4.385, 8.411], [-2.116, 4.385, 8.411], [-14.809, 4.385, 8.411], [-10.578, 4.385, 8.411], [-6.347, 1.462, 8.411], [-2.116, 1.462, 8.411], [-14.809, 1.462, 8.411], [-10.578, 1.462, 8.411], [-12.694, 1.462, 8.462], [-8.462, 1.462, 8.462], [-4.231, 1.462, 8.462], [-16.925, 1.462, 8.462], [-12.694, 4.385, 8.462], [-8.462, 4.385, 8.462], [-4.231, 4.385, 8.462], [-16.925, 4.385, 8.462], [-8.462, 0.0, 7.149], [-4.231, 0.0, 7.149], [0.0, 0.0, 7.149], [-12.694, 0.0, 7.149], [-8.462, 2.923, 7.149], [-4.231, 2.923, 7.149], [0.0, 2.923, 7.149], [-12.694, 2.923, 7.149], [-14.809, 2.923, 7.0], [-10.578, 2.923, 7.0], [-6.347, 2.923, 7.0], [-2.116, 2.923, 7.0], [-14.809, 5.847, 7.0], [-10.578, 5.847, 7.0], [-6.347, 5.847, 7.0], [-2.116, 5.847, 7.0]]}, "structure_after_dft": {"cell_A": [[0.0, 5.847, 0.0], [-16.925, 0.0, 0.0], [0.0, 0.0, 27.07]], "symbols": ["Se", "Se", "Pd", "Pd", "Se", "Se", "Se", "Se", "Pd", "Pd", "Se", "Se", "Se", "Se", "Pd", "Pd", "Se", "Se", "Ti", "Ti", "Ti", "Ti", "Ti", "Ti", "Ti", "Ti", "N", "N", "N", "N", "N", "N", "N", "N", "Ti", "Ti", "Ti", "Ti", "Ti", "Ti", "Ti", "Ti", "N", "N", "N", "N", "N", "N", "N", "N", "Ti", "Ti", "Ti", "Ti", "Ti", "Ti", "Ti", "Ti", "N", "N", "N", "N", "N", "N", "N", "N", "Ti", "Ti", "Ti", "Ti", "Ti", "Ti", "Ti", "Ti", "N", "N", "N", "N", "N", "N", "N", "N", "Ti", "Ti", "Ti", "Ti", "Ti", "Ti", "Ti", "Ti", "N", "N", "N", "N", "N", "N", "N", "N", "Ti", "Ti", "Ti", "Ti", "Ti", "Ti", "Ti", "Ti", "N", "N", "N", "N", "N", "N", "N", "N", "Ti", "Ti", "Ti", "Ti", "Ti", "Ti", "Ti", "Ti", "N", "N", "N", "N", "N", "N", "N", "N"], "positions_A": [[-16.522, 3.225, 19.59], [-14.999, 6.208, 19.263], [-14.331, 3.965, 18.814], [-11.141, 6.759, 19.042], [-13.222, 7.665, 18.312], [-12.124, 4.618, 18.099], [-10.169, 2.922, 20.071], [-9.035, 5.899, 19.714], [-8.413, 3.833, 18.604], [-5.643, 6.86, 19.081], [-7.825, 7.347, 18.099], [-6.027, 4.614, 18.203], [-5.231, 3.253, 20.033], [-3.456, 6.206, 19.946], [-3.106, 3.972, 18.952], [-0.244, 6.968, 18.457], [-2.723, 7.579, 18.071], [-0.879, 4.584, 18.086], [-12.667, 2.982, 15.994], [-8.477, 2.921, 15.922], [-4.28, 2.93, 15.953], [-0.031, 2.916, 15.982], [-12.773, 0.016, 15.975], [-8.432, -0.009, 15.978], [-4.186, -0.013, 15.962], [0.012, 0.02, 15.912], [-2.129, -0.024, 15.883], [-14.818, 0.007, 15.899], [-10.512, 0.018, 15.891], [-6.345, -0.015, 15.878], [-2.106, 2.908, 15.876], [-14.863, 2.946, 15.895], [-10.556, 2.924, 15.898], [-6.322, 2.898, 15.896], [-14.813, 4.381, 14.572], [-10.566, 4.405, 14.586], [-6.349, 4.372, 14.544], [-2.124, 4.372, 14.533], [-14.815, 1.488, 14.576], [-10.595, 1.456, 14.596], [-6.329, 1.447, 14.542], [-2.118, 1.452, 14.53], [-4.223, 1.457, 14.56], [-0.002, 1.468, 14.528], [-12.698, 1.49, 14.563], [-8.459, 1.46, 14.546], [-4.235, 4.382, 14.544], [-0.006, 4.383, 14.55], [-12.697, 4.411, 14.554], [-8.458, 4.376, 14.532], [0.0, 0.0, 13.038], [-12.694, 0.0, 13.038], [-8.462, 0.0, 13.038], [-4.231, 0.0, 13.038], [0.0, 2.923, 13.038], [-12.694, 2.923, 13.038], [-8.462, 2.923, 13.038], [-4.231, 2.923, 13.038], [-6.347, 2.923, 12.988], [-2.116, 2.923, 12.988], [-14.809, 2.923, 12.988], [-10.578, 2.923, 12.988], [-6.347, 0.0, 12.988], [-2.116, 0.0, 12.988], [-14.809, 0.0, 12.988], [-10.578, 0.0, 12.988], [-2.116, 1.462, 11.501], [-14.809, 1.462, 11.501], [-10.578, 1.462, 11.501], [-6.347, 1.462, 11.501], [-2.116, 4.385, 11.501], [-14.809, 4.385, 11.501], [-10.578, 4.385, 11.501], [-6.347, 4.385, 11.501], [-8.462, 4.385, 11.501], [-4.231, 4.385, 11.501], [0.0, 4.385, 11.501], [-12.694, 4.385, 11.501], [-8.462, 1.462, 11.501], [-4.231, 1.462, 11.501], [0.0, 1.462, 11.501], [-12.694, 1.462, 11.501], [-4.231, 2.923, 9.978], [0.0, 2.923, 9.978], [-12.694, 2.923, 9.978], [-8.462, 2.923, 9.978], [-4.231, 5.847, 9.978], [0.0, 5.847, 9.978], [-12.694, 5.847, 9.978], [-8.462, 5.847, 9.978], [-10.578, 0.0, 10.002], [-6.347, 0.0, 10.002], [-2.116, 0.0, 10.002], [-14.809, 0.0, 10.002], [-10.578, 2.923, 10.002], [-6.347, 2.923, 10.002], [-2.116, 2.923, 10.002], [-14.809, 2.923, 10.002], [-6.347, 4.385, 8.418], [-2.116, 4.385, 8.418], [-14.809, 4.385, 8.418], [-10.578, 4.385, 8.418], [-6.347, 1.462, 8.418], [-2.116, 1.462, 8.418], [-14.809, 1.462, 8.418], [-10.578, 1.462, 8.418], [-12.694, 1.462, 8.474], [-8.462, 1.462, 8.474], [-4.231, 1.462, 8.474], [-16.925, 1.462, 8.474], [-12.694, 4.385, 8.474], [-8.462, 4.385, 8.474], [-4.231, 4.385, 8.474], [-16.925, 4.385, 8.474], [-8.462, 0.0, 7.142], [-4.231, 0.0, 7.142], [0.0, 0.0, 7.142], [-12.694, 0.0, 7.142], [-8.462, 2.923, 7.142], [-4.231, 2.923, 7.142], [0.0, 2.923, 7.142], [-12.694, 2.923, 7.142], [-14.809, 2.923, 7.02], [-10.578, 2.923, 7.02], [-6.347, 2.923, 7.02], [-2.116, 2.923, 7.02], [-14.809, 5.847, 7.02], [-10.578, 5.847, 7.02], [-6.347, 5.847, 7.02], [-2.116, 5.847, 7.02]]}}], "notes_on_the_results": {"notes": ["a bond in the sheet has changed by over 10%, so the barriers only say where the free sheet's edges would lie"]}, "run_times": ["starting structure from the learned potential PET-MAD, 2 runs (114 to 130 atoms): 80 to 100 s each on 16 vCPUs (AMD EPYC).", "r²SCAN+rVV10 relaxation in our DFT code, 2 runs (114 to 130 atoms): 458 to 467 s each on 60 vCPUs (AMD EPYC).", "r²SCAN+rVV10 single point in our DFT code, 2 runs (114 to 130 atoms): 98 to 302 s each on 60 vCPUs (AMD EPYC, Intel Xeon).", "r²SCAN+rVV10 single points on the whole and its two parts in our DFT code, 2 runs (114 to 130 atoms): 151 to 245 s each on 60 vCPUs (AMD EPYC)."]}